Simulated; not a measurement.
{"formula": "YSeF", "space_group": "P4/nmm", "property": "band gap", "method": {"name": "HSE06, without phonons or spin–orbit coupling, but for the values that name the coupling", "program": "dft", "known_error": "In our tests on 150 semiconductors to which it gave 1 to 4 eV, HSE06 missed the measured gap by 0.3 eV on average, and was up to about 1 eV too narrow in ionic ones."}, "notes": ["The change that spin–orbit coupling makes to the gap is from HSE06 made self-consistent with it.", "In our tests on 16 gaps under 4 eV, HSE06 with the coupling was 0.2 eV narrower than measured on average, and it can be 1 eV narrower in an ionic crystal."], "caution": "The crystal's structure or ground state is in some doubt; see the notes after the results.", "structure": {"origin_choice": 2, "cell": {"a": 3.874, "c": 7.08}, "sites": [["Y", "2c", 0.25, 0.25, 0.2148], ["Se", "2c", 0.25, 0.25, 0.6452], ["F", "2a", 0.75, 0.25, 0]], "relaxed_in": "r²SCAN", "starting_structure": "a calculated one from the Alexandria database"}, "values": {"band_gap_eV": 1.86, "gap_type": "direct", "valence_top_at": "Γ", "conduction_bottom_at": "Γ", "least_direct_gap_eV": 1.86, "band_gap_with_spin_orbit_eV": 1.7, "least_direct_gap_with_spin_orbit_eV": 1.7}, "ground_state": {"method": "r²SCAN", "program": "dft", "energy_above_hull_meV_per_atom": 26, "band_gap_eV": 1.48, "magnetic_order": "none"}, "notes_on_the_results": {"notes": ["The remaining notes are on the crystal's structure and ground state.", "Another structure of this formula, one from the Materials Project in space group P2_1/m, lies 14 meV per atom below the crystal."]}, "run_times": {"this_property": ["HSE06 single point with band energies (6 atoms, 128 k-points, bands at 2 k-points): 11 s on 16 vCPUs (Intel Xeon).", "r²SCAN+SOC single point with band energies (6 atoms, 75 k-points, with a search for the band edges over many further k-points): 7 s on 16 vCPUs (Intel Xeon).", "HSE06+SOC single point (6 atoms, 128 k-points): 59 s on 16 vCPUs (Intel Xeon).", "Together these used 21 vCPU-minutes."]}}